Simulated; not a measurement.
{"formula": "V6AuAl5", "space_group": "Immm", "property": "relaxed structure and formation energy", "method": {"name": "r²SCAN", "program": "dft", "known_error": "On magnetic metals in our tests, it missed measured formation enthalpies by 0.08 eV per atom and volumes by 2% on average. Its competing phases and elements may have used any of our builds. Put on one zero, their energies agreed within 0.13 meV per atom in nine of ten, but about one magnetic run in fifty ended in another state."}, "notes": ["A learned potential took the relaxation's first steps, and DFT finished it. No distortion of lower symmetry was looked for, except any that an order of spins or orbitals brings, so the crystal may be unstable against one.", "In our tests the cohesive energies of 22 transition metals missed by 0.4 eV per atom on average, and a compound carries its elements' errors in proportion.", "The states at the Fermi level are averaged over about 0.1 eV.", "A label such as V1 counts that element's sites, in the structure's order.", "The formation energy is relative to bcc V, fcc Au and fcc Al.", "Our list of phases has no other structure of this formula, so none was compared.", "A non-collinear magnetic order, of which none was calculated, may be lower.", "r²SCAN can give a metal moments that are too large, or that the real one lacks, and can choose the wrong order.", "r²SCAN's large moments on V made several metals' volumes over 5% too large in our tests."], "values": {"formation_energy_eV_per_atom": -0.366, "energy_above_hull_meV_per_atom": 0, "cohesive_energy_eV_per_atom": 4.48, "band_gap_eV": 0.0, "states_at_fermi_level_per_eV_per_atom": 0.26, "unenhanced_sommerfeld_coefficient_mJ_per_K2_per_mol_of_atoms": 0.61, "density_g_per_cm3": 5.98, "volume_Å3_per_atom": 14.75, "magnetic_order": "antiferromagnetic", "kind_of_order_is_decided_in_this_method": true, "net_moment_μB_per_formula_unit": 0.0, "formation_energy_with_spin_orbit_eV_per_atom": -0.374, "band_gap_with_spin_orbit_eV": 0.0, "states_at_fermi_level_with_spin_orbit_per_eV_per_atom": 0.26, "dimensions_of_bonding": 3, "is_polar": false, "nearest_neighbours_Å": {"Au–Al": 2.61, "V–Al": 2.65, "V–V": 2.65}, "neighbours": {"V1": "6 Al (2 at 2.65, 2 at 2.73 and 2 at 2.77 Å), 4 V at 2.73 Å and 2 Au at 2.99 Å [cuboctahedron]", "V2": "4 V (2 at 2.65 and 2 at 2.73 Å), 7 Al at 2.67 to 2.95 Å and 1 Au at 2.80 Å [cuboctahedron]", "Au": "4 Al at 2.61 Å and 8 V (4 at 2.80 and 4 at 2.99 Å) [cuboctahedron]", "Al1": "8 V (4 at 2.67 and 4 at 2.77 Å) and 4 Al at 2.76 Å [cuboctahedron]", "Al2": "2 Au at 2.61 Å, 8 V (2 at 2.71, 2 at 2.73 and 4 at 2.95 Å) and 2 Al at 2.75 Å", "Al3": "8 V (2 at 2.65, 2 at 2.69 and 4 at 2.82 Å) and 4 Al (2 at 2.75 and 2 at 2.76 Å) [cuboctahedron]"}, "lowest_mixture_of_other_formulas": [{"formula": "VAl", "space_group": "P2_1/m", "share_of_atoms": 0.667, "formation_energy_eV_per_atom": -0.351, "structure_is_from": "OQMD"}, {"formula": "V2AuAl", "space_group": "I4/mmm", "share_of_atoms": 0.333, "formation_energy_eV_per_atom": -0.369, "structure_is_from": "Alexandria"}], "energy_above_that_mixture_meV_per_atom": -9}, "structure": {"cell": {"a": 4.067, "b": 8.146, "c": 10.688}, "sites": [["V", "4g", 0, 0.2685, 0], ["V", "8l", 0, 0.2391, 0.3291], ["Au", "2b", 0, 0.5, 0.5], ["Al", "2c", 0.5, 0.5, 0], ["Al", "4i", 0, 0, 0.1524], ["Al", "4j", 0.5, 0, 0.3252]], "relaxed_in": "r²SCAN", "before_relaxation": {"source": "a calculated one from the Alexandria database", "space_group": "Immm", "cell": {"a": 3.874, "b": 8.226, "c": 10.851}, "sites": [["V", "4g", 0, 0.2638, 0], ["V", "8l", 0, 0.2418, 0.329], ["Au", "2b", 0, 0.5, 0.5], ["Al", "2c", 0.5, 0.5, 0], ["Al", "4i", 0, 0, 0.1583], ["Al", "4j", 0.5, 0, 0.3286]]}}, "notes_on_the_results": {"notes": ["The values with spin–orbit coupling rest on a further run, with no atom moved and the spins started along c. All the others leave it out. The coupling's change in the states at the Fermi level is only rough, above all near a band's edge, since its tetrahedra aren't corrected for the bands' curvature.", "The hull is built from a list of measured and predicted phases of these elements, in the same method. Most of those were relaxed by a learned potential and then loosely by DFT, which in a few left the potential's cell as it was. Where a further search of such a phase's structure and magnetic order ended lower and lowers the hull, that result counts."]}, "run_times": {"relaxation_and_ground_state": ["The learned potential PET-OMat, first guess at the structure, which DFT may not use (12 atoms): 10 s on 4 vCPUs (AMD EPYC).", "r²SCAN single point, 4 runs (12 atoms): from 10 s (288 k-points, light settings) to 15 s (48 k-points, spin-polarised) on 4 vCPUs (AMD EPYC), summing to 51 s.", "r²SCAN single point, 33 runs: from 8 s (12 atoms, 288 k-points, spin-polarised, light settings) to 66 s (24 atoms, 144 k-points, spin-polarised, light settings) on 16 vCPUs (AMD EPYC), summing to 10 min.", "r²SCAN relaxation, 6 runs (12 atoms, 288 k-points): from 9 s (2 steps) to 22 s (spin-polarised, 7 steps) on 16 vCPUs (AMD EPYC), summing to 96 s.", "r²SCAN single point with band energies (12 atoms, 540 k-points, bands at 192 k-points, spin-polarised): 35 s on 16 vCPUs (AMD EPYC).", "r²SCAN single point with density of states (12 atoms, 135 k-points, 1,080-point k-mesh for the density of states, spin-polarised): 17 s on 16 vCPUs (AMD EPYC).", "r²SCAN+SOC single point with density of states (12 atoms, 135 k-points, 1,080-point k-mesh for the density of states): 87 s on 16 vCPUs (AMD EPYC).", "Together these used 3.9 vCPU-hours."]}}